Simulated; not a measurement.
{"formula": "K3Cu3Ta2Se8", "space_group": "C2/c", "property": "electric field gradients and quadrupole couplings", "method": {"name": "r²SCAN+rVV10", "program": "dft", "known_error": "In our tests on 74 crystals, 83 quadrupole couplings of various elements lay typically 10% from the measured ones, and within 25% four times in five, though small ones can be far off."}, "notes": ["The gradients are for atoms at rest. Vzz is the tensor's principal value of largest size. A coupling is the size of eQVzz/h, for the isotope's tabulated quadrupole moment Q (Stone, IAEA, INDC(NDS)-0833, 2021). A site's number counts its element's sites in the structure's order.", "Spin–orbit coupling is left out, which can move the gradients at and beside Ta. In our tests it moved some heavy elements' by next to nothing, and Bi's in Bi₂Se₃ by over half.", "The remaining notes are on the crystal's structure and ground state.", "r²SCAN+rVV10 puts Cu's and Ag's filled d levels too high, so such a compound's gap is typically 0.6 to 1.1 eV too narrow, and can close."], "caution": "Some of these results are doubtful; see the notes after them.", "values": {"sites": {"K1": {"Vzz_1e21_V_per_m2": -1.29, "asymmetry": 0.39, "isotope": "39K", "quadrupole_coupling_size_MHz": 1.89, "highest_NQR_line_MHz": 0.968}, "K2": {"Vzz_1e21_V_per_m2": 0.83, "asymmetry": 0.81, "isotope": "39K", "quadrupole_coupling_size_MHz": 1.2, "highest_NQR_line_MHz": 0.663}, "Cu1": {"Vzz_1e21_V_per_m2": 1.25, "asymmetry": 0.83, "Vzz_axis": "at 46° to its shortest bond (to Se)", "isotope": "63Cu", "quadrupole_coupling_size_MHz": 6.64, "highest_NQR_line_MHz": 3.68}, "Cu2": {"Vzz_1e21_V_per_m2": -1.47, "asymmetry": 0.44, "Vzz_axis": "at 38° to its shortest bond (to Se)", "isotope": "63Cu", "quadrupole_coupling_size_MHz": 7.83, "highest_NQR_line_MHz": 4.04}, "Ta": {"Vzz_1e21_V_per_m2": 7.83, "asymmetry": 1.0, "isotope": "181Ta", "quadrupole_coupling_size_MHz": 601, "highest_NQR_line_MHz": 115}, "Se1": {"Vzz_1e21_V_per_m2": 8.7, "asymmetry": 0.64}, "Se2": {"Vzz_1e21_V_per_m2": 8.87, "asymmetry": 0.64}, "Se3": {"Vzz_1e21_V_per_m2": 10.2, "asymmetry": 0.35}, "Se4": {"Vzz_1e21_V_per_m2": 10.9, "asymmetry": 0.09}}}, "structure": {"cell": {"a": 24.101, "b": 5.666, "c": 14.839, "beta": 121.82}, "sites": [["K", "4a", 0, 0, 0], ["K", "8f", 0.1876, 0.4726, 0.0903], ["Cu", "4e", 0, 0.7354, 0.25], ["Cu", "8f", 0.1236, 0.2285, 0.2802], ["Ta", "8f", 0.1261, 0.272, 0.7802], ["Se", "8f", 0.0343, 0.4863, 0.154], ["Se", "8f", 0.093, 0.0296, 0.879], ["Se", "8f", 0.1588, 0.0208, 0.6853], ["Se", "8f", 0.2156, 0.4789, 0.3964]], "relaxed_in": "r²SCAN+rVV10", "starting_structure": "a calculated one from the Materials Project"}, "ground_state": {"method": "r²SCAN+rVV10", "program": "dft", "energy_above_hull_meV_per_atom": 0, "magnetic_order": "none"}, "notes_on_the_results": {"notes": ["By Löwdin's projections, Cu1's d orbitals hold 9.75 electrons, and dxy + dx²−y² − (dxz + dyz)/2 − dz² is −0.01, with z along the axis of Vzz; Cu2's d orbitals hold 9.75 electrons, and dxy + dx²−y² − (dxz + dyz)/2 − dz² is +0.03, with z along the axis of Vzz. These counts move charge from anions to cations, so they compare only between sites with like neighbours, and to about 0.03 electron. A positive imbalance makes Vzz more positive, but uneven p orbitals, which aren't counted, often outweigh it.", "Where the asymmetry is near 1, Vzz's sign and axis say little."]}, "run_times": {"this_property": ["r²SCAN+rVV10 single point with electric field gradients (32 atoms, 54 k-points): 57 s on 16 vCPUs (Intel Xeon).", "r²SCAN+rVV10 single point (32 atoms, 54 k-points): 93 s on 16 vCPUs (Intel Xeon).", "Together these used 40 vCPU-minutes."]}}